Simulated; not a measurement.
{"formula": "NiIn2SnO6", "space_group": "R3", "property": "phonon spectrum", "method": {"name": "harmonic phonons by finite displacements in r²SCAN+U", "program": "The DFT code for the forces and phonopy 4.13 for the interpolation, with our own scripts for the force constants and sums", "known_error": "In our tests of r²SCAN on magnetic insulators, mostly with a U, the highest optical frequency at Γ, without any longitudinal shift, was typically 1% from the measured one and at worst 35% (17 crystals), and the entropy, which lacks the spins' part, up to 22% too low (4)."}, "notes": ["The force constants are from frozen waves at 4 distinct wavevectors, on a superlattice that is at least 10 Å across.", "The LO–TO splitting is from Born charges and ε∞ found by perturbation theory with PBEsol+U, on the crystal as relaxed in PBEsol+U, with a U of 6.2 eV on Ni, so the longitudinal modes and the highest frequency are less sure than the rest.", "The optical frequencies at Γ are without the shift of the longitudinal modes.", "The sums over the modes are given whether or not the crystal survives to each temperature, and leave out anharmonicity, thermal expansion and the spins' part.", "An instability between the calculated wavevectors could be missed, as could a weak one to a uniform strain.", "The Debye temperature is that of a Debye spectrum with the same mean frequency, and can lie far from the usual one, which rests on the sound waves.", "The dispersion's lines are in the reciprocal axes of the conventional cell, and run from Γ up to the wave that doubles the primitive cell. A point with * is interpolated, which is least sure for the lowest branches, and can make a real mode imaginary. At ζ = 0 the longitudinal modes have their shift for that direction.", "Wavevectors q are in the reciprocal axes of the conventional cell.", "The values leave out spin–orbit coupling.", "The remaining notes are on the crystal's structure and ground state.", "In our tests on oxides of divalent Mn or Ni, the gap in r²SCAN with a U was mostly too narrow, by up to 1.8 eV.", "r²SCAN+U can choose the wrong magnetic order, or give one to a crystal that really has none."], "values": {"has_imaginary_modes": false, "highest_frequency_cm-1": 655, "optical_frequencies_at_gamma_cm-1": [135, 175, 175, 181, 201, 201, 244, 244, 254, 280, 280, 300, 320, 320, 394, 406, 406, 449, 449, 476, 509, 509, 512, 579, 605, 605, 634], "highest_longitudinal_frequency_at_gamma_cm-1": 647, "frequencies_at_zone_boundary_cm-1": {"q = (1/2, 0, 1/2)": [93, 100, 103, 122, 132, 147, 207, 210, 214, 226, 231, 238, 271, 288, 309, 337, 369, 383, 421, 433, 448, 467, 477, 501, 516, 556, 596, 611, 629, 638], "q = (0, 1/2, 1)": [93, 108, 118, 126, 131, 164, 172, 178, 189, 214, 251, 267, 286, 304, 329, 336, 352, 363, 413, 443, 465, 472, 502, 503, 532, 556, 578, 594, 623, 640], "q = (0, 0, 3/2)": [96, 96, 116, 120, 120, 138, 194, 218, 227, 227, 232, 232, 300, 300, 328, 328, 375, 395, 421, 421, 436, 436, 516, 538, 538, 572, 583, 583, 600, 655]}, "dispersion_cm-1": {"(ζ, 0, 0)": {"ζ = 0": [0, 0, 0, 135, 175, 176, 181, 201, 202, 244, 245, 254, 280, 281, 300, 320, 342, 394, 406, 417, 449, 476, 500, 509, 512, 579, 580, 605, 631, 634], "ζ = 3/4*": [84, 89, 115, 130, 140, 149, 179, 195, 213, 228, 243, 250, 287, 300, 316, 336, 362, 380, 418, 432, 451, 470, 494, 511, 526, 560, 586, 598, 616, 646], "ζ = 3/2": [93, 108, 118, 126, 131, 164, 172, 178, 189, 214, 251, 267, 286, 304, 329, 336, 352, 363, 413, 443, 465, 472, 502, 503, 532, 556, 578, 594, 623, 640]}, "(ζ, ζ, 0)": {"ζ = 0": [0, 0, 0, 135, 175, 176, 181, 201, 202, 244, 245, 254, 280, 281, 300, 320, 342, 394, 406, 417, 449, 476, 500, 509, 512, 579, 580, 605, 631, 634], "ζ = 1/3*": [97, 107, 109, 123, 127, 148, 172, 190, 221, 236, 239, 250, 276, 292, 316, 339, 360, 378, 421, 439, 454, 468, 486, 502, 518, 555, 593, 604, 625, 640], "ζ = 1/2": [93, 108, 118, 126, 131, 164, 172, 178, 189, 214, 251, 267, 286, 304, 329, 336, 352, 363, 413, 443, 465, 472, 502, 503, 532, 556, 578, 594, 623, 640]}, "(0, 0, ζ)": {"ζ = 0": [0, 0, 0, 135, 175, 175, 184, 201, 201, 244, 244, 266, 280, 280, 320, 320, 380, 394, 406, 406, 449, 449, 501, 509, 509, 579, 590, 605, 605, 647], "ζ = 3/4*": [57, 59, 95, 130, 149, 153, 180, 211, 213, 242, 242, 248, 282, 297, 318, 329, 377, 396, 409, 413, 444, 449, 508, 518, 521, 575, 594, 595, 598, 651], "ζ = 3/2": [96, 96, 116, 120, 120, 138, 194, 218, 227, 227, 232, 232, 300, 300, 328, 328, 375, 395, 421, 421, 436, 436, 516, 538, 538, 572, 583, 583, 600, 655]}}, "density_of_states": {"bin_width_cm-1": 40, "percent_of_modes": [0, 2, 8, 9, 7, 7, 8, 7, 6, 5, 6, 7, 8, 4, 6, 6, 2]}, "mean_frequency_cm-1": 343, "mean_frequency_by_element_cm-1": {"Ni": 210, "In": 174, "Sn": 213, "O": 443}, "debye_temperature_of_the_mean_frequency_K": 657, "widest_gap_cm-1": 16, "branch_groups": [{"branches": 18, "range_cm-1": [0, 396], "kinetic_energy_percent": {"O": 36, "In": 32, "Ni": 16, "Sn": 15}}, {"branches": 7, "range_cm-1": [406, 539], "kinetic_energy_percent": {"O": 95}}, {"branches": 5, "range_cm-1": [555, 655], "kinetic_energy_percent": {"O": 96}}], "zero_point_energy_meV_per_atom": 63.7, "vibrational_free_energy_meV_per_atom": {"50 K": 64, "100 K": 62, "200 K": 53, "298 K": 37, "600 K": -49, "1000 K": -220}, "vibrational_entropy_J_per_K_mol_atoms": {"50 K": 1.1, "100 K": 4.5, "200 K": 12.4, "298 K": 19.4, "600 K": 34.6, "1000 K": 46.8}, "isochoric_heat_capacity_J_per_K_mol_atoms": {"50 K": 2.6, "100 K": 7.7, "200 K": 15.5, "298 K": 19.5, "600 K": 23.3, "1000 K": 24.3}, "isochoric_specific_heat_at_298_K_J_per_g_K": 0.387, "mean_on_site_force_constant_N_per_m": {"Ni": 170, "In": 265, "Sn": 418, "O": 201}, "rms_displacement_along_one_axis_at_298_K_Å": {"Ni": 0.067, "In": 0.064, "Sn": 0.058, "O": 0.073}, "rms_displacement_along_one_axis_at_0_K_Å": {"Ni": 0.039, "In": 0.032, "Sn": 0.03, "O": 0.053}, "rms_displacement_by_axis_at_298_K_Å": {"Ni": {"c": 0.071, "perpendicular to c": 0.065}, "In": {"c": 0.069, "perpendicular to c": 0.062}, "Sn": {"c": 0.061, "perpendicular to c": 0.057}, "O": {"c": 0.078, "perpendicular to c": 0.071}}}, "structure": {"cell": {"a": 5.378, "c": 14.243}, "sites": [["Ni", "3a", 0, 0, 0], ["In", "3a", 0, 0, 0.2129], ["In", "3a", 0, 0, 0.7122], ["Sn", "3a", 0, 0, 0.5009], ["O", "9b", 0.0183, 0.7137, 0.5996], ["O", "9b", 0.0218, 0.3111, 0.1007]], "relaxed_in": "r²SCAN+U (U = 2.4 eV on Ni)", "starting_structure": "a calculated one from the Alexandria database"}, "ground_state": {"method": "r²SCAN+U", "program": "dft", "energy_above_hull_meV_per_atom": 39, "magnetic_order": "antiferromagnetic"}, "notes_on_the_results": {"notes": ["The zone's boundary is listed only where a wave doubles the cell. The softest mode there has 51% of its kinetic energy on In, 37% on Sn and 12% on O.", "The forces are those of its calculated antiferromagnetic order at 0 K."]}, "run_times": {"this_property": ["r²SCAN+U single point, 93 runs (spin-polarised): from 18 s (20 atoms, 108 k-points) to 55 s (40 atoms, 54 k-points) on 16 vCPUs (AMD EPYC), summing to 54 min.", "PBEsol+U single point (20 atoms, 49 k-points, spin-polarised): 14 s on 4 vCPUs (AMD EPYC).", "PBEsol+U single point (20 atoms, 196 k-points, spin-polarised): 17 s on 16 vCPUs (AMD EPYC).", "PBEsol+U relaxation (20 atoms, 49 k-points, spin-polarised, 5 steps): 13 s on 16 vCPUs (AMD EPYC).", "PBEsol+U single point with band energies, 3 runs (20 atoms, 196 k-points, spin-polarised): from 17 s (bands at 17 k-points) to 21 s (bands at 46 k-points) on 16 vCPUs (AMD EPYC), summing to 55 s.", "PBEsol+U DFPT permittivity and Born charges with their ground state (20 atoms, 108 k-points, further k-points of its own for the field's response, spin-polarised): 59 s on 16 vCPUs (AMD EPYC).", "phonopy, phonon spectrum and thermal properties from given force constants (10 atoms): 5 s on 4 vCPUs (AMD EPYC).", "phonopy, phonon density of states from given force constants (10 atoms): 3 s on 4 vCPUs (AMD EPYC).", "phonopy, phonon dispersion from given force constants (10 atoms): 1 s on 4 vCPUs (AMD EPYC).", "Together these used 15 vCPU-hours."]}}